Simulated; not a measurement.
{"property": "capture of carriers at a defect's level", "host": "monoclinic HfO₂", "formula": "HfO2", "space_group": "P2_1/c", "defect": "Si on a site of Hf next to an interstitial F", "symbol": "Si_Hf–F_i", "level": "(+2/+1)", "method": "Every value is calculated by DFT, and not measured, in our plane-wave PAW DFT code. Each is under its method's name: the screened hybrid HSE06; DD-r²SCAN, which is r²SCAN with a share of 1/ε∞ = 0.22 of unscreened exact exchange; the middle-range hybrid HISS; or plain r²SCAN, whose gap is too narrow. The cell has 144 sites, on r²SCAN's lattice, with one mean-value k-point and smooth cutoffs centred on 510 eV (HSE06 and HISS) and 570 eV (DD-r²SCAN and r²SCAN). Each charge's start came from a search of many sites, shapes and spins in r²SCAN and HSE06, on an earlier build. HSE06 relaxed those starts. To find two states that a downhill path joins, one charge's structure is then given the other charge and relaxed. Each method relaxed both states at those spins, and followed each along the line through the minima, with closed shells kept unpolarised. Lower electronic states were searched for at both minima's structures, and not at the other points. The points take a looser SCF tolerance than the default, which moved a test's energy by under 0.2 meV. Where the carrier leaves its orbital on the defect, the difference of the two curves is extended as a straight line. Levels have Kumagai and Oba's correction (Phys. Rev. B 89, 195205), and count from that method's own band edges. The ions beyond the cell are added, as a second vibration that a point charge displaces, to the relaxation energies, Huang–Rhys factors, light, barriers and cross-sections. Cross-sections follow Alkauskas, Yan and Van de Walle (Phys. Rev. B 90, 075202), on each method's anharmonic curves. All take HSE06's electron–phonon coupling with the bands within 26 meV of the edge, uncorrected for the cell's charge, and a point charge's Sommerfeld factor at HSE06's harmonic mean mass. That analysis is by our own code. There is no spin–orbit coupling, dispersion term, vibrational entropy or narrowing of the gap by vibrations.", "lab_check": {"result": "This kind missed most of the marks that were set before it was compared with measurements. Only its levels passed. The figures are HSE06's, mostly for Si, Ge and GaN, and no gate oxide or silicon nitride was checked.", "levels": "Passed in HSE06 and DD-r²SCAN, and missed in the other two. 55 of 57 were found, and missed by 0.13 eV on average (10% of the gap), and by up to 0.67. DD-r²SCAN's missed by 0.13, HISS's by 0.18 and r²SCAN's by 0.28. Differences within a host missed by 0.14 eV, which is 90% of their mean size, though those over 0.2 eV had the right sign in 93% of pairs. The only three in oxides (Ga₂O₃ and ZnO) were all about 0.4 eV too shallow (34 to 71% of their depth). HSE06's gaps of GaN and AlN are 8% too narrow, and the other hybrids' 5 to 16% too wide. Oxides' gaps may be further off.", "relaxation_energies": "Missed. 20 were too large by 0.17 eV on average (53% of the measured mean), as an offset and not a factor, and the other hybrids' were larger still. In GaN about 0.07 eV of that comes from how the measured ones are defined. Changes within a host were good to 28%, and those over 0.1 eV had the right sign in 96% of pairs. Ten phonon energies were 37% too low, largely as they leave out the ions beyond the cell.", "light": "Missed. All 16 energies were too low, by 0.45 eV on average (17%; DD-r²SCAN's missed by 12% and HISS's by 11%) and by up to 1.3 in ZnO, though changes over 0.2 eV within a host all had the right sign. Ten widths in GaN were within 11% on average, but their order was unreliable.", "cross_sections": "Missed badly. 30 of 44 got a value. The 16 that release under three times their relaxation energy were off by a median factor of 10, and by up to 10⁵. The other 14 were off by a median factor of about 6,000, and by up to 10¹⁰ or more, nearly all too low, as were all 7 at attractive centres.", "barriers": "Missed. The cross-sections' own had a value for only 11, which missed by 0.02 eV on average, or as much as their size. Of the 16 classical barriers on the curves, 8 were under 0.1 eV, and the rest were 0.12 to 2.3 eV. So a high barrier or a small cross-section here doesn't show that the real capture is slow."}, "known_error": "A random sample, of 69 levels of 25 defects, was repeated in HSE06 in a cell about twice as large, at one k-point. In gaps over 2 eV the levels moved by 0.3% of the gap on average, the relaxation energies by 1.5% of their mean and the barriers by 5% of theirs. In narrower gaps those were 1.3%, 7% and 27%, the last mostly in a few cases. Cross-sections typically moved under twofold, but at worst by over 10⁵ (in Ge). By the later, fuller set of those repeats, about one in nine distances between the minima, and one in seven Huang–Rhys factors, moved by 10% or more. Searching 26 crossings in all coordinates changed their barriers by about 20% of their mean, and lowered 5 by over 0.1 eV. In a small cell, VASP's HSE06 repeated 172 sums of the two relaxation energies to 0.3% of their mean in the wider gaps, and to 0.5% in the narrower. In one more it ended in another electronic state, and was 55% higher. A barrier that rests on an extended curve is rough. Searching 61 defects again, with three times the random moves, found a lower state at 7 of their 183 stable charges (4%).", "definitions": "Q is the mass-weighted distance along the straight line from the higher charge's minimum (x = 0) to the lower's (x = 1). A charge's relaxation energy is its energy at the other's structure above its own minimum. Its phonon energy is from the cell's curvature along Q about that minimum, and its Huang–Rhys factor counts the phonons in its relaxation. A barrier on the curves is the least classical energy at which the two states meet, with the carrier at its band's edge. Tunnelling or a crossing off the line can make a real activation energy far lower, and a repulsive centre's field adds to it. Marcus's is (released − λ)²/4λ, for the mean relaxation energy λ, where the two are within twofold. A capture is inverted if it releases more than the final charge's relaxation energy. Light's energies are vertical ones, between the level and that band's edge. They're given where they lie in the gap and both charges keep the carrier on the defect, and don't show that it glows. A width is at half height, for a Gaussian. It takes one vibration along the line for all those in the cell, and so is narrower than they would give wherever soft and stiff ones both take part. A cross-section is for direct capture by many phonons alone, into one final structure, and is the coefficient over √(3kT/m), with the density-of-states mass. It leaves out capture through excited or hydrogen-like states, other vibrations, Auger capture and light, so a real one can be far larger. The carrier is taken to be in its band, though many oxides trap holes by themselves. A host's atom between the sites, with an empty site beside it, has sometimes just swung aside by about 1 Å, with its bonds whole. A small v is a vacancy.", "notes_with_values_in_HSE06_unless_they_name_another_method": ["In this host HSE06 traps a hole with no defect, about 0.11 eV from its band's edge. So a defect binds one only by as much as its level is deeper than that.", "Some of these results are doubtful; see the notes after them."], "band_gap_eV": {"HSE06": 5.72, "DD-r²SCAN": 6.58, "HISS": 6.58, "r²SCAN": 4.59}, "level_above_valence_band_eV": {"HSE06": 0.47, "DD-r²SCAN": 0.96, "HISS": 0.97, "r²SCAN": -0.12}, "distance_between_the_minima_u½Å": {"HSE06": 4.48, "DD-r²SCAN": 4.32, "HISS": 4.47, "r²SCAN": 4.24}, "longest_move_of_an_atom_Å": {"HSE06": 0.49, "DD-r²SCAN": 0.5, "HISS": 0.53, "r²SCAN": 0.49}, "part_of_each_relaxation_energy_from_ions_beyond_the_cell_eV": 0.28, "states": [{"charge": 2, "net_spin_μB": 1, "structure_in_HSE06": "One Si lies 0.51 Å from a 7-fold site of Hf, with 6 O at 1.75 to 1.96 Å. One F lies between the sites, with 2 Hf at 2.05 to 2.68 Å and 4 O at 2.11 to 2.65 Å. Those two atoms are 3.08 Å apart. Of the host's other atoms, these have drawn apart: O–Hf from 2.05 to 3.09 Å.", "relaxation_is_a_rough_one_from_an_extended_curve_in": "HSE06 and r²SCAN", "relaxation_energy_eV": {"HSE06": 0.99, "DD-r²SCAN": 1.02, "HISS": 1.1, "r²SCAN": 0.78}, "phonon_energy_meV": {"HSE06": 26, "DD-r²SCAN": 26, "HISS": 27, "r²SCAN": 25}, "Huang_Rhys_factor": {"HSE06": 31.0, "DD-r²SCAN": 32.0, "HISS": 34.0, "r²SCAN": 23.0}}, {"charge": 1, "net_spin_μB": 0, "structure_in_HSE06": "One O lies between the sites, with 1 Si at 1.69 Å, 4 O at 2.07 to 2.62 Å, 1 Hf at 2.19 Å and 1 F at 2.38 Å. One Si lies 0.54 Å from a 7-fold site of Hf, with 5 O at 1.66 to 1.86 Å. One F lies between the sites, with 2 Hf at 2.02 to 2.64 Å and 4 O at 2.07 to 2.55 Å. A 3-fold site of O is empty, 1.02 Å from the O, 2.41 Å from the Si and 1.62 Å from the F.", "relaxation_energy_eV": {"HSE06": 1.19, "DD-r²SCAN": 1.29, "HISS": 1.42, "r²SCAN": 0.94}, "phonon_energy_meV": {"HSE06": 24, "DD-r²SCAN": 26, "HISS": 27, "r²SCAN": 24}, "Huang_Rhys_factor": {"HSE06": 42.0, "DD-r²SCAN": 42.0, "HISS": 45.0, "r²SCAN": 31.0}}], "electron_capture": {"reaction": "Si_Hf–F_i(+2) + e⁻ → Si_Hf–F_i(+1)", "centre": "attractive", "energy_released_eV": {"HSE06": 5.25, "DD-r²SCAN": 5.62, "HISS": 5.61, "r²SCAN": 4.7}, "barrier_rests_on_an_extended_curve_in": "HSE06, DD-r²SCAN, HISS and r²SCAN", "barrier_on_the_curves_eV": {"HSE06": "over 2.5", "DD-r²SCAN": "over 2.5", "HISS": "over 2.5", "r²SCAN": "over 2.5"}, "Marcus's_barrier_eV": {"HSE06": "over 2.5", "DD-r²SCAN": "over 2.5", "HISS": "over 2.5", "r²SCAN": "over 2.5"}, "emitted_light_eV": {"HSE06": 4.06, "DD-r²SCAN": 4.34, "HISS": 4.19, "r²SCAN": 3.76}, "its_width_at_0_K_eV": {"HSE06": 0.44, "DD-r²SCAN": 0.46, "HISS": 0.44, "r²SCAN": 0.4}, "doubts_on_the_cross_section": "In HSE06 the capture releases over three times its relaxation energy, where one vibration gives far too little, and other routes usually take over. The coupling along the line is very weak, as it is where symmetry forbids it, so other vibrations, or a band just past the edge, may carry the capture. An attractive centre often captures much faster through its hydrogen-like states.", "direct_multiphonon_cross_section_at_300_K_cm²": {"HSE06": "under 1e-24", "DD-r²SCAN": "under 1e-24", "HISS": "under 1e-24", "r²SCAN": "under 1e-24"}, "in_HSE06": {"coupling_eV_per_u½Å": 0.0027, "coupling_taken_at": "Si_Hf–F_i(+2)", "Sommerfeld_factor_at_300_K": 21.0}}, "hole_capture": {"reaction": "Si_Hf–F_i(+1) + h⁺ → Si_Hf–F_i(+2)", "centre": "repulsive", "energy_released_eV": {"HSE06": 0.47, "DD-r²SCAN": 0.96, "HISS": 0.97, "r²SCAN": -0.12}, "barrier_rests_on_an_extended_curve_in": "r²SCAN", "barrier_on_the_curves_eV": {"DD-r²SCAN": 0.0, "HISS": 0.01}, "Marcus's_barrier_eV": {"HSE06": 0.09, "DD-r²SCAN": 0.01, "HISS": 0.02, "r²SCAN": 0.28}, "absorbed_light_that_frees_the_carrier_eV": {"HSE06": 1.66, "DD-r²SCAN": 2.24, "HISS": 2.39, "r²SCAN": 0.82}, "direct_multiphonon_cross_section_at_300_K_cm²": {"HSE06": 2.7e-19, "DD-r²SCAN": 8.7e-18, "HISS": 7.8e-18, "r²SCAN": 3.2e-23}, "its_range_among_the_hybrids_in_decades": 1.5, "in_HSE06": {"coupling_eV_per_u½Å": 0.0085, "coupling_taken_at": "Si_Hf–F_i(+2)", "Sommerfeld_factor_at_300_K": 0.0014, "coefficient_at_300_K_cm³_per_s": 1.8e-12, "cross_section_cm²": {"150 K": 8.9e-21, "450 K": 1.3e-18}, "its_activation_energy_near_300_K_eV": 0.11}}, "agreement_between_methods": {"the_level_lies": {"in the gap's lower half": "HSE06, DD-r²SCAN and HISS", "outside the gap": "r²SCAN"}, "the_lower_barrier_on_the_curves_is": {"the hole's": "HSE06, DD-r²SCAN, HISS and r²SCAN"}, "the_electron's_capture_is": {"inverted": "HSE06, DD-r²SCAN, HISS and r²SCAN"}, "the_hole's_capture_is": {"not inverted": "HSE06, DD-r²SCAN, HISS and r²SCAN"}, "range_of_λ_among_the_hybrids_as_percent_of_its_mean": 14}, "atoms_in_HSE06": {"bonds_and_near_distances_that_change_most_Å_from_+2_to_+1": ["O6–Si1 1.961 → 2.676", "O5–Hf6 2.584 → 2.344", "Hf2–O6 2.358 → 2.166", "Hf4–O6 2.280 → 2.118", "Hf3–O4 2.348 → 2.189", "Hf5–O6 2.181 → 2.050"], "columns": "atom | place at x = 0, in Å from the defect's middle | move to x = 1, in Å | moments at x = 0 and 1, in μB | Bader charges likewise", "nearest_atoms": ["Si1 | -0.59 1.42 0.02 | 0.18 0.11 -0.18 | 0.02 0.02 | 3.30 3.29", "F1 | 0.59 -1.42 -0.02 | 0.11 -0.13 0.17 | -0.04 -0.15 | -0.68 -0.70", "O1 | -1.56 2.58 0.90 | 0.04 -0.08 -0.10 | 0.00 0.00 | -1.52 -1.53", "O2 | 0.96 2.23 0.01 | 0.12 0.01 -0.07 | 0.03 0.01 | -1.47 -1.52", "O3 | 0.08 0.60 1.46 | -0.03 0.01 -0.11 | 0.01 0.00 | -1.46 -1.46", "O4 | 0.03 0.27 -1.22 | -0.18 -0.05 0.03 | 1.06 0.50 | -0.71 -1.16", "O5 | -1.26 2.27 -1.50 | 0.09 0.18 -0.08 | 0.07 0.00 | -1.46 -1.50", "O6 | -2.00 0.13 0.45 | -0.29 -0.28 0.27 | 0.01 0.00 | -1.47 -1.38", "Hf1 | 2.50 -1.54 -0.77 | 0.00 0.00 0.00 | 0.00 0.00 | 2.78 2.78", "O7 | 1.33 -3.38 -0.22 | 0.05 -0.08 -0.04 | -0.73 -0.72 | -0.84 -0.86", "O8 | 0.75 -2.20 2.50 | -0.03 -0.05 0.05 | 0.00 0.00 | -1.35 -1.35", "Hf2 | -0.92 -1.07 2.17 | -0.04 0.00 -0.01 | 0.00 0.00 | 2.80 2.80", "O9 | -1.69 -2.55 0.86 | 0.04 -0.10 0.00 | 0.00 0.00 | -1.40 -1.40", "O10 | -1.19 -2.68 -1.75 | -0.01 0.02 0.02 | 0.00 0.00 | -1.40 -1.40", "O11 | -1.82 -0.21 -2.20 | -0.11 0.06 0.04 | 0.58 0.41 | -0.97 -1.10", "Hf3 | -0.15 -1.16 -3.07 | -0.05 0.10 0.10 | 0.00 -0.01 | 2.78 2.79", "Hf4 | -3.22 1.46 1.84 | 0.01 -0.06 -0.02 | 0.00 0.00 | 2.78 2.79", "Hf5 | -2.79 -1.52 -0.75 | -0.01 -0.01 0.02 | 0.00 0.00 | 2.78 2.78", "Hf6 | -0.09 4.07 -2.94 | -0.02 -0.02 0.01 | 0.00 0.00 | 2.76 2.77", "O12 | 1.05 0.35 -3.69 | 0.02 0.01 -0.01 | 0.02 0.00 | -1.34 -1.35"]}, "curves_in_HSE06": {"columns": "x | Q in u½Å | the cell's energy in eV above its own minimum, of Si_Hf–F_i(+2) | of Si_Hf–F_i(+1). Brackets mark a point that the curve leaves out, as one charge's electrons are changing their state there or before it, and a dash one that wasn't obtained.", "points": ["-0.79 | -3.52 | 2.686 | (4.226)", "-0.65 | -2.89 | 1.471 | (2.979)", "-0.48 | -2.14 | 0.636 | (2.094)", "-0.36 | -1.63 | 0.314 | (1.710)", "0.00 | 0.00 | 0.000 | 0.906", "0.20 | 0.90 | 0.048 | 0.611", "0.40 | 1.79 | 0.158 | 0.373", "0.60 | 2.69 | 0.302 | 0.182", "0.80 | 3.58 | 0.475 | 0.050", "1.00 | 4.48 | (0.663) | 0.000", "1.34 | 6.00 | (0.847) | 0.176", "1.62 | 7.26 | – | 0.619", "1.92 | 8.58 | – | 1.413", "2.22 | 9.94 | – | 2.615"]}, "host_crystal": {"primitive_cell_Å": ["5.1136 0.0000 -0.0068", "0.0000 5.1816 0.0000", "-0.8647 0.0000 5.2237"], "supercell_matrix": [[-1, 2, -1], [1, 2, 1], [2, -1, -1]], "nearest_image_Å": 12.4, "means_over_directions_in_r²SCAN": {"optical_permittivity": 4.55, "static_permittivity": 17.6, "mean_longitudinal_optical_phonon_meV": 83}, "masses_of_one_band_and_valley_in_HSE06": {"electron": {"density_of_states": 1.6, "harmonic_mean": 1.3}, "hole": {"density_of_states": 3.1, "harmonic_mean": 2.7}}}, "notes_on_the_results": {"notes_with_values_in_HSE06_unless_they_name_another_method": ["The search for starts, in HSE06 or r²SCAN, met a state well under its own lowest Si_Hf–F_i(+2), at this charge or another, in which the host had rearranged further or another defect had formed. That state wasn't taken as a start.", "In the search for starts Si_Hf–F_i(+2) had another spin within 0.1 eV, so its spin is undecided.", "Si_Hf–F_i(+2) has opposed moments, and may be a broken-symmetry stand-in for its true spin state.", "This Si_Hf–F_i(+1) lies 1.78 eV above the lowest that was found at that charge, and so is metastable. The level between the two charges' lowest states is at -1.31 eV from the valence band's edge.", "The search for starts, in HSE06 or r²SCAN, met a state well under its own lowest Si_Hf–F_i(+1), at this charge or another, in which the host had rearranged further or another defect had formed. That state wasn't taken as a start.", "Si_Hf–F_i(+1) has opposed moments, and may be a broken-symmetry stand-in for its true spin state.", "In HSE06 and r²SCAN Si_Hf–F_i(+1) changes its electronic state on the way to the conduction band, probably as its remaining hole hops to the carrier's atom. Its curve is extended from before that change.", "In DD-r²SCAN and HISS a second electron changes its orbital between the two states, so a real capture probably passes through an excited state.", "In HISS the carrier moves to other atoms on the way to the conduction band, and the curves follow it. Its first orbital might give a lower barrier.", "In r²SCAN the level lies outside the gap, so one of the two charges would give up its carrier to a band.", "With no defect, this host traps two holes in HSE06 as an O–O bond, and this level is little deeper than that, if at all. "]}, "run_times": ["HSE06 relaxation and search for lower electronic states in our DFT code, 3 runs (145 atoms): 32 to 58 s each on one H100.", "HSE06 in our DFT code: both charges' relaxations, the points of both curves, and the searches for lower electronic states (145 atoms): 351 s on one H100.", "HSE06 relaxation of the perfect supercell, and band edges in the primitive cell, in our DFT code (144 atoms): 19 s on one H200.", "HSE06 electron–phonon couplings with the band edges in our DFT code (145 atoms): 225 s on one H100.", "DD-r²SCAN in our DFT code: both charges' relaxations, the points of both curves, and the searches for lower electronic states (145 atoms): 512 s on one H100.", "DD-r²SCAN relaxation of the perfect supercell, and band edges in the primitive cell, in our DFT code (144 atoms): 26 s on one H200.", "HISS in our DFT code: both charges' relaxations, the points of both curves, and the searches for lower electronic states (145 atoms): 458 s on one H100.", "HISS relaxation of the perfect supercell, and band edges in the primitive cell, in our DFT code (144 atoms): 49 s on one H200.", "r²SCAN in our DFT code: both charges' relaxations, the points of both curves, and the searches for lower electronic states (145 atoms): 1,875 s on 32 vCPUs (Intel Xeon 6975P-C).", "r²SCAN relaxation of the perfect supercell, and band edges in the primitive cell, in our DFT code (144 atoms): 21 s on 32 vCPUs (AMD EPYC)."]}